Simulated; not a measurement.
{"material": "amorphous Sr₀.₇P₀.₃O₀.₈₈N₀.₃₈ on GaN", "family": "amorphous insulators on GaN and silicon carbide", "design": {"channel": "GaN", "host": "Sr", "guest": "P", "share": 0.3, "nitrogen": 0.3}, "what": "one cell of amorphous Sr₀.₇P₀.₃O₀.₈₈N₀.₃₈", "formula": "Sr33N18O41P14", "method": "Quenched from the melt with the learned potential PET-MAD, which also gave the vibrations, and relaxed with its cell in r²SCAN (our DFT code). The gap with vibrations is from one snapshot, so its difference from the gap at rest is noisy. A gap is at Γ. It passes over one filled level for every 20 anions, and up to as many empty ones that are spread over fewer than ten atoms. The optical permittivity is from r²SCAN in VASP.", "check_against_measurements": {"summary": "Barriers for holes were compared with 18 photoemission values from three groups, mostly of simple oxides on GaN. A change of insulator within one group's values was 0.63 eV off, against 1.03 eV for predicting no change, but among the metal oxides alone it was hardly better than predicting no change. Barriers for electrons failed the same check (1.6 eV off, no better than no change), and oxynitrides, the interface's own dipole and the other properties are unchecked.", "properties": {"barrier for holes": {"bar": "missed, with an error in a change of 0.63 eV, where 0.5 was allowed and predicting no change gives 1.03", "least_change_taken_as_resolved": "0.65 eV"}}, "failed": {"barrier for electrons": "an error in a change of 1.63 eV, against a bar of 0.50 and 1.60 for predicting no change"}}, "known_limit": "Against 12 measured cases on GaN and SiC, ten of this method's conduction edges were within about 0.8 eV, as often high as low. MgO's was about 3 eV too low, and that of an oxide of Al and Ti 1.5 eV too high. So a change in the barrier for electrons between insulators was no better than predicting none.", "caveats": ["By our own rule, a cell is partly crystallised if its cations' strongest Bragg peak is over half a perfect crystal's. Glassy ones have 0.15 to 0.4 of it, and some lie between.", "The hybrid's gaps of these glasses can miss those of real films by about 2 eV either way. Silica's is 9.9 eV against a measured 8.9 (Afanas'ev and Stesmans, 2000), and MgO's barriers on GaN are 2.3 eV for holes and 0.1 for electrons, against a measured 1.2 and 2.8 (Supardan and colleagues, 2019)."], "quench_ps": 13.8, "partly_crystallised": false, "density_g_cm3": 3.756, "optical_permittivity_zz": 3.103, "gap_ev": {"r2scan": 2.43, "hse06": 3.242, "dielectric_dependent_pbe0": 4.531, "dielectric_dependent_pbe0_with_vibrations": 4.696}, "cations": {"P": {"anions_around": 3.786, "median_bond_angstrom": 1.57}, "Sr": {"anions_around": 5.939, "median_bond_angstrom": 2.586}}, "largest_force_left_ev_angstrom": 0.049, "structure_from_learned_potential": {"lattice_angstrom": [[12.424, 0.0, 0.0], [0.0, 12.424, 0.0], [0.0, 0.0, 12.424]], "sites_fractional": [["O", 0.9944, 0.4697, 0.8536], ["Sr", 0.7096, 0.8156, 0.8502], ["O", 0.5873, 0.1032, 0.3101], ["Sr", 0.5212, 0.9976, 0.7105], ["O", 0.6143, 0.6035, 0.2903], ["O", 0.5972, 0.1592, 0.113], ["P", 0.4732, 0.7491, 0.9953], ["Sr", 0.838, 0.6396, 0.3971], ["Sr", 0.8542, 0.9861, 0.3605], ["P", 0.3797, 0.0972, 0.406], ["P", 0.8337, 0.0098, 0.6317], ["P", 0.2675, 0.6517, 0.3534], ["Sr", 0.5289, 0.3074, 0.2384], ["N", 0.1652, 0.2552, 0.5435], ["O", 0.6756, 0.3568, 0.8967], ["O", 0.7176, 0.0118, 0.5873], ["Sr", 0.4163, 0.577, 0.1659], ["N", 0.1921, 0.9702, 0.606], ["O", 0.8812, 0.171, 0.9368], ["Sr", 0.8055, 0.0289, 0.0358], ["O", 0.9588, 0.9186, 0.0087], ["O", 0.6667, 0.6104, 0.5263], ["Sr", 0.3034, 0.1527, 0.6717], ["P", 0.0839, 0.7949, 0.312], ["O", 0.2484, 0.6449, 0.7686], ["O", 0.3909, 0.0788, 0.8529], ["N", 0.7758, 0.1226, 0.2153], ["Sr", 0.7241, 0.1818, 0.8163], ["O", 0.5195, 0.5423, 0.6475], ["Sr", 0.1868, 0.4987, 0.8424], ["Sr", 0.7656, 0.3173, 0.0731], ["Sr", 0.1244, 0.0661, 0.4417], ["O", 0.0925, 0.8678, 0.7616], ["Sr", 0.9639, 0.3278, 0.4546], ["O", 0.3496, 0.7223, 0.0143], ["O", 0.9938, 0.716, 0.2764], ["N", 0.1802, 0.0519, 0.8179], ["O", 0.5689, 0.1963, 0.6879], ["P", 0.9671, 0.5378, 0.9577], ["Sr", 0.3477, 0.871, 0.4966], ["Sr", 0.5553, 0.3691, 0.7522], ["N", 0.4294, 0.0755, 0.519], ["Sr", 0.9374, 0.7432, 0.0884], ["Sr", 0.4291, 0.7151, 0.7401], ["O", 0.0345, 0.1106, 0.2677], ["Sr", 0.1068, 0.0157, 0.1001], ["O", 0.5253, 0.6344, 0.0007], ["P", 0.2925, 0.0021, 0.8818], ["N", 0.3091, 0.0145, 0.3427], ["N", 0.913, 0.2821, 0.2379], ["P", 0.03, 0.2279, 0.2229], ["N", 0.7632, 0.6527, 0.1547], ["O", 0.9307, 0.6693, 0.5734], ["Sr", 0.2684, 0.3778, 0.3745], ["N", 0.3018, 0.9013, 0.7883], ["O", 0.7566, 0.8236, 0.3902], ["O", 0.6496, 0.9727, 0.1624], ["N", 0.0684, 0.5988, 0.0049], ["N", 0.2831, 0.9716, 0.0045], ["N", 0.0425, 0.4169, 0.636], ["P", 0.6775, 0.5677, 0.1878], ["N", 0.3762, 0.7124, 0.3236], ["N", 0.1707, 0.7375, 0.3913], ["O", 0.8738, 0.6159, 0.92], ["Sr", 0.6866, 0.5433, 0.942], ["O", 0.8431, 0.9055, 0.7028], ["Sr", 0.0175, 0.8349, 0.582], ["Sr", 0.5147, 0.9979, 0.999], ["Sr", 0.8769, 0.5488, 0.7115], ["Sr", 0.6277, 0.7995, 0.256], ["N", 0.6818, 0.6527, 0.7346], ["O", 0.3892, 0.2133, 0.3619], ["P", 0.1316, 0.331, 0.6377], ["Sr", 0.0192, 0.2861, 0.9278], ["O", 0.068, 0.2215, 0.1041], ["P", 0.8065, 0.2258, 0.2988], ["O", 0.2236, 0.5741, 0.2627], ["P", 0.6494, 0.0904, 0.2048], ["O", 0.6765, 0.0036, 0.8865], ["O", 0.7159, 0.3104, 0.2818], ["O", 0.8615, 0.1087, 0.6989], ["P", 0.6446, 0.5701, 0.6447], ["Sr", 0.4876, 0.5709, 0.4401], ["O", 0.1101, 0.3014, 0.2856], ["Sr", 0.0911, 0.5797, 0.5221], ["O", 0.1312, 0.8428, 0.2058], ["N", 0.5124, 0.8171, 0.8963], ["Sr", 0.3271, 0.8665, 0.1862], ["O", 0.0344, 0.888, 0.3791], ["O", 0.5029, 0.8316, 0.6031], ["O", 0.1981, 0.3187, 0.7438], ["O", 0.7035, 0.4582, 0.6553], ["Sr", 0.9736, 0.0092, 0.8353], ["O", 0.2813, 0.5754, 0.4555], ["O", 0.5006, 0.8093, 0.1055], ["O", 0.9804, 0.5013, 0.3895], ["Sr", 0.6914, 0.8039, 0.5684], ["Sr", 0.6287, 0.1692, 0.5016], ["P", 0.1898, 0.9444, 0.7299], ["N", 0.8222, 0.188, 0.418], ["N", 0.6338, 0.4675, 0.1292], ["O", 0.9197, 0.4489, 0.0355], ["Sr", 0.0395, 0.5008, 0.2112], ["O", 0.4267, 0.4451, 0.3062], ["O", 0.9194, 0.9982, 0.5427], ["Sr", 0.1913, 0.7638, 0.9091]]}, "structure_after_r2scan": {"lattice_angstrom": [[12.193, -0.571, -0.055], [-0.571, 12.362, 0.03], [-0.055, 0.03, 12.444]], "sites_fractional": [["O", 0.9805, 0.4604, 0.8667], ["Sr", 0.6911, 0.7957, 0.8977], ["O", 0.5759, 0.1199, 0.3113], ["Sr", 0.5179, 0.9685, 0.742], ["O", 0.6536, 0.6027, 0.2891], ["O", 0.585, 0.1638, 0.1145], ["P", 0.454, 0.7337, 0.9801], ["Sr", 0.8377, 0.6285, 0.4197], ["Sr", 0.8431, 0.9988, 0.3643], ["P", 0.3725, 0.0974, 0.3593], ["P", 0.8527, 0.0334, 0.6182], ["P", 0.273, 0.6478, 0.3496], ["Sr", 0.5368, 0.3215, 0.2456], ["N", 0.2088, 0.2572, 0.5505], ["O", 0.6503, 0.3377, 0.8959], ["O", 0.7388, 0.019, 0.5622], ["Sr", 0.409, 0.5692, 0.159], ["N", 0.1955, 0.9689, 0.5954], ["O", 0.8736, 0.1769, 0.9471], ["Sr", 0.8079, 0.0273, 0.0486], ["O", 0.962, 0.9295, 0.0123], ["O", 0.6719, 0.6048, 0.5436], ["Sr", 0.3416, 0.1425, 0.6525], ["P", 0.0805, 0.7818, 0.3116], ["O", 0.2192, 0.6462, 0.74], ["O", 0.4045, 0.0831, 0.8614], ["N", 0.7668, 0.1344, 0.2149], ["Sr", 0.7227, 0.1788, 0.8147], ["O", 0.5067, 0.5367, 0.6508], ["Sr", 0.1831, 0.4959, 0.8363], ["Sr", 0.7411, 0.315, 0.0648], ["Sr", 0.1339, 0.0728, 0.4369], ["O", 0.0857, 0.8763, 0.7574], ["Sr", 0.9811, 0.3111, 0.5018], ["O", 0.3286, 0.7014, 0.0046], ["O", 0.9849, 0.6935, 0.2828], ["N", 0.1925, 0.0608, 0.8059], ["O", 0.5563, 0.1757, 0.6832], ["P", 0.9604, 0.5409, 0.962], ["Sr", 0.3466, 0.8779, 0.4811], ["Sr", 0.5207, 0.3455, 0.7549], ["N", 0.417, 0.0848, 0.4761], ["Sr", 0.942, 0.7474, 0.0877], ["Sr", 0.4162, 0.7005, 0.7255], ["O", 0.0086, 0.0888, 0.2621], ["Sr", 0.1286, 0.0162, 0.1164], ["O", 0.5006, 0.6205, 0.9673], ["P", 0.2949, 0.0067, 0.8754], ["N", 0.3034, 0.0037, 0.2977], ["N", 0.9305, 0.2815, 0.2196], ["P", 0.0348, 0.2126, 0.2398], ["N", 0.731, 0.6885, 0.1087], ["O", 0.939, 0.6671, 0.5835], ["Sr", 0.2696, 0.3741, 0.3791], ["N", 0.3033, 0.91, 0.7772], ["O", 0.7514, 0.8202, 0.3979], ["O", 0.6262, 0.9782, 0.175], ["N", 0.0686, 0.6071, 0.0027], ["N", 0.2776, 0.9619, 0.9941], ["N", 0.1042, 0.4092, 0.6646], ["P", 0.6759, 0.5854, 0.1671], ["N", 0.3881, 0.7099, 0.314], ["N", 0.1793, 0.7327, 0.3802], ["O", 0.87, 0.6139, 0.9176], ["Sr", 0.6677, 0.5305, 0.9242], ["O", 0.8594, 0.9298, 0.6887], ["Sr", 0.0077, 0.8474, 0.5787], ["Sr", 0.5055, 0.9934, 0.0079], ["Sr", 0.8723, 0.5604, 0.7246], ["Sr", 0.6145, 0.7975, 0.2603], ["N", 0.6698, 0.6645, 0.7453], ["O", 0.3682, 0.2139, 0.316], ["P", 0.1989, 0.3366, 0.6456], ["Sr", 0.0046, 0.3047, 0.9979], ["O", 0.1086, 0.2227, 0.1383], ["P", 0.8144, 0.2426, 0.2914], ["O", 0.2241, 0.5618, 0.2639], ["P", 0.6368, 0.1, 0.2075], ["O", 0.6751, 0.9935, 0.8959], ["O", 0.7382, 0.3335, 0.2658], ["O", 0.8705, 0.1351, 0.6875], ["P", 0.6343, 0.5715, 0.6612], ["Sr", 0.4965, 0.5817, 0.4393], ["O", 0.101, 0.2579, 0.3391], ["Sr", 0.1136, 0.5894, 0.5571], ["O", 0.1167, 0.8291, 0.1992], ["N", 0.4897, 0.8145, 0.8867], ["Sr", 0.316, 0.8412, 0.1708], ["O", 0.0368, 0.8726, 0.379], ["O", 0.4969, 0.8311, 0.5971], ["O", 0.2943, 0.3427, 0.7307], ["O", 0.6871, 0.4641, 0.6908], ["Sr", 0.9813, 0.0228, 0.8386], ["O", 0.2872, 0.5795, 0.4558], ["O", 0.4951, 0.7833, 0.0932], ["O", 0.989, 0.4849, 0.4246], ["Sr", 0.691, 0.8109, 0.5795], ["Sr", 0.625, 0.1584, 0.5026], ["P", 0.1914, 0.9513, 0.7207], ["N", 0.8234, 0.2076, 0.4114], ["N", 0.623, 0.4776, 0.1183], ["O", 0.9024, 0.4632, 0.0507], ["Sr", 0.0216, 0.4977, 0.2407], ["O", 0.4347, 0.4529, 0.3106], ["O", 0.9454, 0.0337, 0.5333], ["Sr", 0.1817, 0.7649, 0.8929]]}, "run_times": ["r²SCAN and HSE06 on the channel's crystal in our DFT code (4 atoms): 11 s on 16 vCPUs (Intel Xeon).", "melt, quench and vibrations of the glass with PET-MAD, 6 runs (106 atoms): 1,829 to 1,896 s each on 4 vCPUs (AMD EPYC).", "r²SCAN relaxation of the glass in our DFT code, 6 runs (106 atoms): 182 to 665 s each on 16 vCPUs (AMD EPYC, Intel Xeon).", "levels of the glass in our DFT code, once with HSE06 and twice with dielectric-dependent PBE0, 6 runs (106 atoms): 211 to 409 s each on 16 vCPUs (AMD EPYC, Intel Xeon).", "melt and quench of the insulator on the channel with PET-MAD, 10 runs (289 atoms): 695 to 4,413 s each on 16 vCPUs (AMD EPYC, Intel Xeon).", "r²SCAN relaxation of the stack in our DFT code, 10 runs (379 atoms): 596 to 2,783 s each on 16 vCPUs (AMD EPYC, Intel Xeon)."]}